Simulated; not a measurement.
{"formula": "Zn2BeO3", "space_group": "Imm2", "property": "point defect", "of": {"defect": "Zn vacancy"}, "method": {"name": "r²SCAN supercell at one k-point, searched from several starting structures in PBEsol, corrected for its size, and set against HSE06's band edges", "program": "VASP 6.6.1, with our DFT code for the band edges and the permittivity, and pydefect 0.10.1 for the correction", "known_error": "This sort of defect wasn't checked systematically, but donors' levels deeper than 0.1 eV were 0.4 eV from measured ones on average, and anion vacancies' 0.6 eV, and localised holes were up to 0.8 eV too deep; formation energies were 0.5 eV off for Schottky and Frenkel pairs, nearly all in halides, and a like calculation of neutral oxygen vacancies was 0.8 eV off."}, "notes": ["Charges from +4 to −2 were calculated, in a supercell of 96 atoms whose images lie 10.6 Å apart. There, at one mean-value k-point, away from Γ, VASP relaxed 40 defect structures with PBEsol, and then, with r²SCAN, the best at each charge that the defect held. A relaxation stops, often at its first step in the second functional, once it is predicted to gain under 4 meV more in the first or 8 meV in the second, and that gain is counted. One that runs out of steps may have up to 50 meV left. The size correction (after Kumagai and Oba) uses a static permittivity of 8.0 to 10.5 by axis.", "At a charge of 0 or above, the vacancy's holes can bond the anions around it in many ways. So further starting structures brought those anions together, or moved one towards the empty site. The most promising new structures, if any, were also relaxed in r²SCAN, and count where it finds them clearly lower. A still lower one isn't ruled out.", "The remaining notes are on the crystal's structure and ground state.", "The gap of an oxide of Zn, Cd, In or tetravalent Sn in r²SCAN is often half the real one."], "caution": "Some of these results are doubtful; see the notes after them.", "values": {"host_band_gap_eV": 3.57, "stable_charges": null, "transition_levels": [{"charges": "0/-1", "above_valence_band_eV": null, "below_conduction_band_eV": null}, {"charges": "-1/-2", "above_valence_band_eV": 1.76, "below_conduction_band_eV": 1.81, "kind": "hole localised at the defect"}], "formation_energy_with_fermi_level_at_valence_band_top_eV": {"+2": 3.01, "0": null, "-1": 4.8, "-2": 6.56}, "formation_energy_with_fermi_level_in_mid_gap_eV": 2.99, "growth_for_these_energies": {"favours_the_defect": "most", "chemical_potentials_from_elements_at_0_K_eV": {"Zn": -2.17}, "in_equilibrium_with": ["the phases into which the crystal would decompose, in its place", "O₂ gas at 1000 K and 1 bar", "solid ZnO from the Materials Project"]}, "opposite_growth": {"chemical_potentials_from_elements_at_0_K_eV": {"Zn": 0.0}, "in_equilibrium_with": ["the phases into which the crystal would decompose, in its place", "elemental Zn"], "adds_to_formation_energy_eV": 2.17}, "unpaired_electrons": {"-1": 1, "-2": 0}, "capture_of_a_carrier": {"charge_before": -1, "captures": "electron", "zero_phonon_line_eV": 1.81, "relaxation_energy_eV": 1.03, "mean_phonon_energy_meV": 75, "huang_rhys_factor": 13.8, "classical_barrier_to_nonradiative_capture_eV": 0.15, "emission_peak_if_radiative_eV": 0.78, "emission_width_at_300_K_eV": 0.69}}, "structure": {"cell": {"a": 2.985, "b": 9.104, "c": 4.371}, "sites": [["Zn", "4d", 0, 0.3382, 0], ["Be", "2a", 0, 0, 0.0028], ["O", "2b", 0, 0.5, 0.298], ["O", "4d", 0, 0.1483, 0.2114]], "relaxed_in": "r²SCAN", "starting_structure": "a calculated one from the Alexandria database"}, "ground_state": {"method": "r²SCAN", "program": "our DFT code", "energy_above_hull_meV_per_atom": 64, "magnetic_order": "none"}, "notes_on_the_results": {"notes": ["Aligned by the mean electrostatic potential, HSE06's valence-band top lies 0.93 eV below r²SCAN's, and its conduction-band bottom 0.32 eV above r²SCAN's, whose gap is 2.33 eV with the supercell's settings. Unless it is said below, a deep level stays put while those edges move, so its depth changes by that edge's shift.", "The level (0/−1) isn't given: a further hole may well be held like the one before it, but this method can't show how deeply. At the level (−1/−2) the hole is localised on a single O (one with 2 Be and 1 Zn neighbours). Its energy is taken from the orbital that it empties, in the distorted cell with that orbital filled, since r²SCAN would spread it out, and moves with the valence-band top from r²SCAN to HSE06.", "At a charge of −2, its 4 nearest O (at first 1.96 Å away) move about 0.1 Å outwards. At a charge of +2, one O atom nearby moves 2.1 Å, into the empty site, and then has 2 O at 1.48 Å. At a charge of −1 the defect has the localised hole. 76% of its orbital is on one O. The O's 2 bonds to Be, of 1.62 Å, lengthen by 0.16 Å, and its bond to Zn, of 1.88 Å, lengthens by 0.06 Å.", "At a charge of 0 it or the atoms near it can rearrange, but the best such structure that was found misses being stable by 0.70 eV where it comes nearest: its 4 nearest O (at first 1.96 Å away) move by up to 0.1 Å outwards and 0.3 Å inwards, and two O have formed a bond of 1.54 Å.", "These energies put the crystal 64 meV per atom above its competing phases of other formulas, so it is taken as level with them, which narrows the chemical potentials' range or fixes them.", "At a charge of −1 the defect can capture an electron from the conduction-band bottom, which frees 1.81 eV. The atoms then move, by 2.0 amu^½ Å in mass-weighted distance, and give 1.03 eV to phonons, so the emission peaks at 0.78 eV. Of that relaxation, 0.32 eV is the correction for the cell's size, mostly for the ions' polarisation beyond it. The motion and its forces are only those within the cell. By the forces that set off that motion, the phonons' mean energy is 75 meV, and so the Huang–Rhys factor is 14. That makes the band 0.65 eV wide at half its height in the cold, and 0.69 eV at 300 K. The two states' parabolas cross 0.15 eV up, which is the classical barrier to capture without light. Any error in HSE06's gap passes into these energies. Stiff modes rule the phonons' mean energy, so the Huang–Rhys factor is a lower bound. In our tests in GaN, this method's emission peaks were 0.15 to 0.9 eV too low.", "These further numbers aren't settled. By r²SCAN's own states, at +4, +3, +2, +1, 0, −1 and −2, without the trapped one, the metastable (0/−1) lies 0.96 eV above the valence-band top, and (+1/−2) lies 0.96 eV above the valence-band top. A carrier in a wide orbital is counted from its band edge there, and moves with it from r²SCAN to HSE06. The energy of so spread a hole depends on the cell. At its one k-point, the perfect crystal's highest filled level lies 0.27 eV below the valence-band top.", "Whether a charge more positive than 0 is stable isn't known, since that turns on an energy that this method can't give.", "These numbers aren't settled, and are only for information. The charges that came out stable are +2, −1 and −2. With the Fermi level at the valence-band top, the formation energy came out at 4.04 eV at a charge of +4, 3.67 eV at +1 and 4.64 eV or less at 0. A bound isn't a run's energy, but that of the next charge with a weakly bound carrier added. Counted from the valence-band top, the runs put the level (+2/−1) at 0.60 eV.", "O₂ is taken as no richer than at 1000 K and 1 bar, and all else is at 0 K. With the Fermi level less than 0.29 eV below the conduction-band bottom its energy is below zero, so it would form until it had pushed the Fermi level back. No growth is in equilibrium with so unstable a crystal. Its own atoms' chemical potentials are on average 0.06 eV higher than those that are used, and one element's may be many times that, which would shift the formation energies, but not the levels.", "Only the nearest neighbours are listed, so longer bonds may be left out. HSE06 often makes so wide a gap too narrow, by a few tenths of an eV or, in the widest, by over 2 eV, so levels may lie further from one edge or both than is given, and one just inside the true gap may be missed. The edges' error also passes into the formation energies of charged states, and of those with a shallow or localised carrier."]}, "run_times": {"this_property": ["Our DFT code, r²SCAN single point (6 atoms, 144 k-points): 5 s on 4 vCPUs (Intel Xeon 6975P-C).", "Our DFT code, HSE06 single point (6 atoms, 144 k-points): 10 s on 16 vCPUs (AMD EPYC).", "Our DFT code, r²SCAN single point with band energies (6 atoms, 384 k-points, bands at 4 k-points): 4 s on 4 vCPUs (AMD EPYC).", "Our DFT code, r²SCAN DFPT Γ-point phonons, permittivity and Born charges with their ground state (6 atoms, 243 k-points, further k-points of its own for the field's response): 36 s on 4 vCPUs (Intel Xeon 6975P-C).", "pydefect, finite-size charge corrections, 44 runs: 2 to 7 s each on 4 vCPUs (AMD EPYC), summing to 1.9 min.", "Its runs, timed or not, include those on the perfect crystal, and any on an element, but not those behind its hull of competing phases."]}}